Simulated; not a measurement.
{"material": "amorphous Hf₉₅La₅ oxide", "family": "amorphous high-κ oxides", "design": {"base": "Hf", "second": "La", "second_percent": 5, "third": null, "third_percent": 0, "fourth": null, "fourth_percent": 0, "nitrogen": 0}, "nominal_atomic_percent": {"Hf": 31.93, "La": 1.68, "O": 66.39}, "method": "One cell of this glass, which learned potentials quenched from the melt and DFT then relaxed. One cell's values scatter about the glass's. Springs kept the hot anions from pairing. So fast a quench leaves more disorder than a real glass has, and the composition may really crystallise or unmix. VASP then calculated the cells in r²SCAN+rVV10 at one k-point, without spin. A cell counts as relaxed if no force is over 0.15 eV/Å. A learned potential proposes how the ions follow a strain or a field, and directions in which it slides are pinned. That can leave one cell's modulus a fifth too high. The moduli are Voigt's averages, an upper bound. Neighbours are counted within 1.32 times the cation's usual distance to its three nearest anions, and their means are over the cations. The mean bond length averages each kind of bond's median. The formation energy is from the elements' crystals and molecules, whose runs had their own cutoff and k-meshes, with no correction. The electrons' responses are plain r²SCAN's. The spectrum is of independent electrons on a finer mesh, with the empty bands raised by HSE06's shift. Tauc's line is fitted where α is 30,000 to 200,000 per cm, and no gap is given where it ends well below the cells' lowest transitions. The index is at 633 nm, from ε∞ in a finite field, with that spectrum's dispersion.", "check_against_measurements": {"summary": "Against measurements on dense films and bulk glasses of oxides and oxynitrides, this method's mean error, and its root-mean-square error in a change, were: density 1% low and 5% (45 cases); Young's modulus 18% low and 21% (29 cases); index 1% high and 3% (34 cases); dielectric constant κ 3% low and 37% (76 cases); Tauc gap 13% low and 23% (31 cases, and 1 with no value). Over amorphous materials of all sorts, they were 1% high and 2% for 50 bond lengths, and 1% high and 13% for 53 coordination numbers. No formation energy or thermal conductivity was compared.", "properties": {"density": {"bar": "met", "least_change_taken_as_resolved": "12%"}, "Young's modulus": {"bar": "missed, with an error in a change of 21% (23% among films), against a bar of 11% and 64% for predicting no change", "least_change_taken_as_resolved": "26%"}, "refractive index": {"bar": "missed, with an error in a change of 4.1% among films, against a bar of 3.5% and 19% for predicting no change", "least_change_taken_as_resolved": "7%"}, "dielectric constant κ": {"bar": "missed, with an error in a change of 37% (45% among films), against a bar of 15% and 90% for predicting no change", "least_change_taken_as_resolved": "57%"}, "Tauc gap": {"bar": "missed, with an error in a change of 23%, against a bar of 9% and 39% for predicting no change", "least_change_taken_as_resolved": "26%"}, "mean bond length": {"bar": "missed, with an error in a change of 2.7% among films, against a bar of 2% and 22% for predicting no change", "least_change_taken_as_resolved": "4%"}, "mean coordination number": {"bar": "missed, with an error in a change of 13% (15% among films), against a bar of 10% and 69% for predicting no change", "least_change_taken_as_resolved": "17%"}}}, "atoms_in_the_cell": {"Hf": 32, "La": 2, "O": 67}, "density_g_per_cm3": 9.272, "youngs_modulus_gpa": 151.124, "mean_coordination": 6.588, "mean_bond_length_angstrom": 2.145, "formation_energy_ev_per_atom": -3.715, "bulk_modulus_gpa": 140.053, "shear_modulus_gpa": 57.237, "failures": [], "structure_from_the_learned_potential": {"cubic_cell_side_angstrom": 10.84, "positions_angstrom": {"Hf": [[10.633, 9.94, 4.387], [9.27, 4.898, 2.213], [1.688, 4.122, 2.207], [3.836, 9.865, 8.904], [0.517, 5.547, 4.979], [6.64, 2.357, 5.162], [9.961, 2.578, 4.947], [4.269, 0.427, 5.235], [6.254, 1.479, 10.616], [5.836, 4.382, 8.294], [8.746, 9.027, 0.98], [6.917, 9.468, 6.269], [2.919, 0.784, 2.179], [3.668, 3.875, 5.232], [0.874, 3.703, 7.485], [6.291, 7.6, 8.922], [9.211, 6.264, 7.565], [0.475, 7.447, 2.175], [0.884, 6.221, 10.054], [6.792, 6.404, 1.356], [8.367, 7.638, 3.895], [5.299, 3.187, 2.35], [8.798, 1.455, 1.915], [3.553, 6.315, 7.301], [9.098, 1.193, 7.933], [1.089, 8.081, 7.064], [5.587, 9.339, 1.015], [3.868, 6.419, 0.26], [6.4, 5.693, 5.277], [0.718, 10.183, 10.555], [8.903, 3.831, 9.967], [1.443, 0.429, 7.618]], "La": [[2.929, 2.796, 10.041], [3.645, 8.025, 3.934]], "O": [[2.838, 6.612, 9.192], [7.925, 1.94, 9.511], [10.686, 0.265, 8.903], [7.18, 8.061, 10.723], [0.195, 5.434, 1.222], [4.933, 7.448, 1.707], [10.647, 8.399, 0.245], [1.8, 9.26, 8.699], [8.434, 2.089, 6.182], [2.594, 0.536, 4.12], [7.78, 4.853, 8.558], [10.17, 4.337, 6.196], [2.141, 2.265, 7.877], [0.658, 9.873, 6.225], [10.059, 6.375, 3.593], [4.415, 1.874, 1.015], [1.805, 5.962, 3.402], [8.083, 10.42, 7.629], [2.48, 0.427, 9.751], [0.042, 1.557, 6.483], [7.308, 10.703, 1.013], [1.638, 10.368, 1.414], [2.745, 4.775, 0.631], [2.047, 7.295, 0.839], [1.723, 2.314, 1.377], [8.768, 9.339, 5.061], [9.889, 5.483, 9.535], [5.519, 5.901, 9.861], [9.78, 8.946, 2.775], [4.198, 5.867, 5.223], [4.537, 8.344, 10.197], [10.737, 3.92, 3.478], [3.351, 3.448, 3.207], [4.236, 10.036, 2.189], [0.02, 7.317, 8.537], [4.583, 2.311, 5.951], [5.266, 4.996, 1.437], [8.279, 6.015, 5.751], [6.517, 3.965, 6.464], [5.215, 10.69, 10.196], [5.394, 1.506, 3.636], [9.603, 3.02, 1.052], [1.235, 8.602, 3.709], [10.485, 7.192, 5.969], [3.415, 10.815, 7.125], [7.903, 4.851, 0.653], [5.328, 2.849, 9.47], [7.157, 8.486, 2.366], [3.883, 4.344, 7.461], [6.363, 0.478, 5.836], [5.507, 9.086, 7.831], [1.588, 5.813, 6.797], [7.417, 5.791, 3.236], [7.972, 7.742, 7.878], [6.63, 7.728, 4.986], [5.654, 6.343, 7.339], [2.958, 8.0, 6.383], [5.717, 4.033, 4.171], [4.908, 9.44, 5.057], [6.994, 2.392, 1.406], [10.116, 0.903, 3.611], [8.28, 2.734, 3.664], [9.805, 0.021, 0.733], [10.129, 2.974, 8.599], [1.685, 3.707, 5.416], [8.935, 6.945, 1.561], [1.397, 4.453, 9.252]]}}, "structure_relaxed_by_dft": {"cubic_cell_side_angstrom": 10.814, "positions_angstrom": {"Hf": [[10.621, 9.915, 4.361], [9.228, 4.874, 2.226], [1.669, 4.104, 2.183], [3.823, 9.813, 8.875], [0.52, 5.542, 4.953], [6.63, 2.351, 5.159], [9.945, 2.577, 4.948], [4.261, 0.434, 5.236], [6.233, 1.474, 10.596], [5.82, 4.38, 8.273], [8.731, 9.0, 0.98], [6.898, 9.44, 6.243], [2.896, 0.773, 2.176], [3.659, 3.871, 5.214], [0.883, 3.706, 7.464], [6.293, 7.588, 8.898], [9.192, 6.221, 7.538], [0.486, 7.428, 2.171], [0.871, 6.221, 10.045], [6.774, 6.386, 1.333], [8.351, 7.615, 3.889], [5.281, 3.172, 2.345], [8.779, 1.449, 1.914], [3.545, 6.32, 7.273], [9.077, 1.187, 7.921], [1.075, 8.066, 7.033], [5.584, 9.325, 1.007], [3.859, 6.406, 0.256], [6.389, 5.68, 5.245], [0.715, 10.148, 10.538], [8.89, 3.809, 9.946], [1.433, 0.421, 7.607]], "La": [[2.928, 2.786, 10.006], [3.656, 8.002, 3.918]], "O": [[2.843, 6.603, 9.166], [7.904, 1.935, 9.486], [10.658, 0.269, 8.897], [7.172, 8.061, 10.693], [0.19, 5.434, 1.23], [4.933, 7.434, 1.698], [10.623, 8.345, 0.234], [1.78, 9.229, 8.675], [8.418, 2.085, 6.176], [2.571, 0.525, 4.122], [7.772, 4.837, 8.523], [10.142, 4.346, 6.192], [2.132, 2.256, 7.863], [0.634, 9.863, 6.212], [10.029, 6.35, 3.571], [4.408, 1.854, 1.012], [1.813, 5.934, 3.385], [8.055, 10.391, 7.62], [2.468, 0.404, 9.752], [0.049, 1.56, 6.47], [7.294, 10.69, 1.013], [1.603, 10.314, 1.455], [2.714, 4.771, 0.609], [2.059, 7.293, 0.844], [1.717, 2.297, 1.344], [8.738, 9.326, 5.039], [9.859, 5.474, 9.546], [5.549, 5.892, 9.866], [9.774, 8.911, 2.768], [4.192, 5.865, 5.205], [4.533, 8.315, 10.174], [10.725, 3.911, 3.473], [3.326, 3.413, 3.193], [4.22, 10.012, 2.18], [0.012, 7.275, 8.493], [4.571, 2.314, 5.948], [5.234, 4.978, 1.439], [8.27, 6.012, 5.708], [6.508, 3.963, 6.448], [5.209, 10.66, 10.15], [5.387, 1.491, 3.635], [9.597, 3.015, 1.055], [1.246, 8.552, 3.731], [10.454, 7.186, 5.924], [3.405, 10.79, 7.114], [7.884, 4.834, 0.653], [5.314, 2.857, 9.46], [7.139, 8.482, 2.36], [3.868, 4.34, 7.444], [6.338, 0.49, 5.857], [5.49, 9.058, 7.805], [1.595, 5.818, 6.757], [7.385, 5.769, 3.226], [7.949, 7.715, 7.827], [6.596, 7.701, 4.96], [5.638, 6.323, 7.336], [2.958, 8.01, 6.367], [5.684, 4.015, 4.163], [4.916, 9.426, 5.056], [6.983, 2.4, 1.406], [10.084, 0.905, 3.601], [8.268, 2.761, 3.659], [9.788, 0.016, 0.73], [10.112, 2.97, 8.575], [1.673, 3.696, 5.407], [8.886, 6.928, 1.571], [1.391, 4.467, 9.219]]}}, "run_times": ["melt and quench on the learned potential PET-MAD-S 1.6 (with VASP's single points, to correct its pressure), 5 runs (101 atoms): 5,408 to 8,003 s each on 4 vCPUs (AMD EPYC, Intel Xeon).", "r²SCAN+rVV10 relaxation in VASP, 6 runs (99 to 101 atoms): 269 to 3,070 s each on 16 vCPUs (AMD EPYC, Intel Xeon).", "r²SCAN response to a field in VASP, 4 runs (101 atoms): 1,286 to 3,532 s each on 16 vCPUs (AMD EPYC, Intel Xeon).", "r²SCAN+rVV10 force constants in VASP, 4 runs (101 atoms): 771 to 1,307 s each on 16 vCPUs (AMD EPYC, Intel Xeon).", "r²SCAN+rVV10 elastic constants in VASP, with no result: 1,615 s on 16 vCPUs (AMD EPYC).", "HSE06 levels in VASP, 4 runs (101 atoms): 266 to 381 s each on 16 vCPUs (AMD EPYC, Intel Xeon).", "r²SCAN optical spectrum in VASP, 4 runs (101 atoms): 659 to 1,231 s each on 16 vCPUs (AMD EPYC, Intel Xeon).", "r²SCAN+rVV10 elastic constants in VASP, 5 runs (99 to 101 atoms): 896 to 2,340 s each on 16 vCPUs (AMD EPYC, Intel Xeon).", "melt and quench on the learned potential PET-MAD-S 1.6 (99 atoms): 3,084 s on 4 vCPUs (Intel Xeon)."]}